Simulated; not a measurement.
{"formula": "La5Ru3Ga2", "space_group": "I2_13", "property": "optical response and colour of a metal", "method": {"name": "r²SCAN", "program": "dft", "known_error": "In our tests on 21 metals, its reflectance near 633 nm missed the measured one by 4 percentage points in the median, but by 19 to 28 in copper, TiN and AuAl₂, and in an earlier test by 38 in VN."}, "notes": ["The spectrum is that of independent particles, without local fields or spin–orbit coupling. The free electrons' damping isn't calculated, but taken as 0.1 eV. The transitions between bands are smeared by 0.1 eV, and their lifetimes, which would smooth peaks and dips, are left out.", "A reflectance is a flat surface's at normal incidence, and the colour is that of its mirror reflection in daylight. They and ε are means over polarisations. The film is free-standing and has that mean ε, and the sunlight is AM1.5G. The sphere is far smaller than the wavelength, and a value for a range is a mean over photon energy.", "r²SCAN misplaces the f levels of La, so the transitions from or to them are unreliable.", "The lowest plasmon is taken as the first energy at which ε₁ rises through zero with an ε₂ under 2, or under 5 if that zero is sharp. The strongest peak of energy loss can lie far higher. Over 8 eV ε₁ often grazes zero, so the plasmon can be many eV wide, and another zero could have counted. Its energy hasn't been tested against measurement."], "values": {"unscreened_plasma_energy_of_free_electrons_eV": 1.87, "lowest_plasmon_eV": 11.5, "interband_onset_eV": null, "reflectance_percent": {"450 nm": 55, "550 nm": 57, "633 nm": 55, "650 nm": 55}, "permittivity_at_633_nm": {"ε1": 6.1, "ε2": 26}, "interband_ε2": {"0.5 eV": 50, "0.75 eV": 41, "1 eV": 29, "1.25 eV": 30, "1.5 eV": 31, "2 eV": 26, "3 eV": 18, "5 eV": 8.1}, "colour_CIELAB": {"L*": 80, "a*": -2, "b*": 1, "C*": 2}, "sunlight_absorbed_by_an_opaque_piece_percent": 43, "daylight_through_a_10_nm_film_percent": 17, "absorption_of_a_small_sphere_in_water_um2_per_um3": {"400 to 700 nm": 12, "700 to 1350 nm": 4.0}, "mean_interband_ε2_from_800_to_2500_nm": 35}, "structure": {"cell": {"a": 9.902}, "sites": [["La", "8a", 0.1069, 0.1069, 0.1069], ["La", "12b", 0.442, 0, 0.25], ["Ru", "12b", 0.8684, 0, 0.25], ["Ga", "8a", 0.2928, 0.2928, 0.2928]], "relaxed_in": "r²SCAN", "starting_structure": "a calculated one from the Open Quantum Materials Database"}, "ground_state": {"method": "r²SCAN", "program": "dft", "energy_above_hull_meV_per_atom": 0, "magnetic_order": "none"}, "notes_on_the_results": {"notes": ["The mean ε₁ first rises through zero at 0.38 eV, but with an ε₂ of 74 that is too damped to count as a plasmon. The lowest zero that is sharp, or has little loss, is the plasmon at 11.50 eV.", "The mean ε₂ of the transitions between bands is already over 1 at 0.3 eV, the lowest energy that is looked at, so no onset is given. A clear window, in which it stays under 1 just above the plasmon, is looked for only where the plasmon lies under 5 eV.", "The absorption of a small sphere of it in water has no strong, clear peak between 0.5 and 5 eV, but rises to 65 μm² per μm³ by 5 eV. The sphere's plasmon needs ε₁ near −3.5 and a small ε₂."]}, "run_times": {"this_property": ["r²SCAN single point with independent-particle optics (20 atoms, 5×5×5 k-mesh, 285 empty bands): 28 min on 16 vCPUs (AMD EPYC)."]}}